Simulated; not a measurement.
{"formula": "SrIrIn3Ga", "space_group": "Pmma", "property": "relaxed structure and formation energy", "method": {"name": "r²SCAN", "program": "dft", "known_error": "On alloys and other crystals with few anions or none in our tests, it missed measured formation enthalpies by 0.05 eV per atom and volumes by 1.5% on average. Its competing phases and elements may have used any of our builds. Put on one zero, their energies agreed within 0.13 meV per atom in nine of ten, but about one magnetic run in fifty ended in another state."}, "notes": ["A learned potential took the relaxation's first steps, and DFT finished it. No distortion of lower symmetry was looked for, except any that an order of spins or orbitals brings, so the crystal may be unstable against one.", "The values with spin–orbit coupling rest on a further run, with no atom moved. All the others leave it out.", "The hull is built from a list of measured and predicted phases of these elements, in the same method. Most of those were relaxed by a learned potential and then loosely by DFT, which in a few left the potential's cell as it was.", "In our tests the cohesive energies of 22 transition metals missed by 0.4 eV per atom on average, and a compound carries its elements' errors in proportion.", "The states at the Fermi level are averaged over about 0.1 eV.", "A label such as In1 counts that element's sites, in the structure's order.", "The formation energy is relative to fcc Sr (ferromagnetic in r²SCAN, unlike the real metal; the moments lower that metal by about 8 meV per Sr atom), fcc Ir, tetragonal In and α-Ga."], "structure": {"cell": {"a": 8.784, "b": 4.205, "c": 7.524}, "sites": [["Sr", "2e", 0.25, 0, 0.3754], ["Ir", "2e", 0.25, 0, 0.8181], ["In", "2a", 0, 0, 0], ["In", "4j", 0.0674, 0.5, 0.6874], ["Ga", "2f", 0.25, 0.5, 0.0371]], "relaxed_in": "r²SCAN", "before_relaxation": {"source": "a calculated one from the Open Quantum Materials Database", "space_group": "Pmma", "cell": {"a": 8.881, "b": 4.222, "c": 7.585}, "sites": [["Sr", "2e", 0.25, 0, 0.3805], ["Ir", "2e", 0.25, 0, 0.8191], ["In", "2a", 0, 0, 0], ["In", "4j", 0.0658, 0.5, 0.6889], ["Ga", "2f", 0.25, 0.5, 0.0438]]}}, "values": {"formation_energy_eV_per_atom": -0.474, "energy_above_hull_meV_per_atom": 67, "cohesive_energy_eV_per_atom": 3.63, "band_gap_eV": 0.0, "states_at_fermi_level_per_eV_per_atom": 0.2, "unenhanced_sommerfeld_coefficient_mJ_per_K2_per_mol_of_atoms": 0.47, "density_g_per_cm3": 8.29, "volume_Å3_per_atom": 23.16, "magnetic_order": "none", "formation_energy_with_spin_orbit_eV_per_atom": -0.472, "band_gap_with_spin_orbit_eV": 0.0, "states_at_fermi_level_with_spin_orbit_per_eV_per_atom": 0.2, "dimensions_of_bonding": 3, "is_polar": false, "nearest_neighbours_Å": {"Ir–In": 2.59, "Ir–Ga": 2.67, "Sr–Ga": 3.3}, "neighbours": {"Sr": "2 Ga at 3.30 Å, 1 Ir at 3.33 Å and 10 In (4 at 3.52, 4 at 3.54 and 2 at 3.58 Å)", "Ir": "6 In (2 at 2.59 and 4 at 2.82 Å), 2 Ga at 2.67 Å and 1 Sr at 3.33 Å", "In1": "2 Ir at 2.59 Å (180° apart), 4 Ga at 3.05 Å, 4 In at 3.21 Å and 2 Sr at 3.58 Å [distorted cuboctahedron]", "In2": "2 Ir at 2.82 Å, 4 In (1 at 3.06 and 3 at 3.21 Å), 2 Ga at 3.08 and 3.47 Å and 4 Sr (2 at 3.52 and 2 at 3.54 Å)", "Ga": "2 Ir at 2.67 Å (104° apart), 8 In (4 at 3.05, 2 at 3.08 and 2 at 3.47 Å) and 2 Sr at 3.30 Å [distorted cuboctahedron]"}, "lowest_mixture_of_other_formulas": [{"formula": "SrIn2", "space_group": "P6_3/mmc", "share_of_atoms": 0.35, "formation_energy_eV_per_atom": -0.621, "structure_is_from": "the Materials Project"}, {"formula": "Ir3Ga5", "space_group": "P-4n2", "share_of_atoms": 0.267, "formation_energy_eV_per_atom": -0.517, "structure_is_from": "the Materials Project"}, {"formula": "SrIrIn4", "space_group": "Pmma", "share_of_atoms": 0.2, "formation_energy_eV_per_atom": -0.48, "structure_is_from": "the Materials Project"}, {"formula": "SrIr2In8", "space_group": "Pbam", "share_of_atoms": 0.183, "formation_energy_eV_per_atom": -0.379, "structure_is_from": "the Materials Project"}], "energy_above_that_mixture_meV_per_atom": 46}, "notes_on_the_results": {"notes": ["The crystal lies 67 meV per atom above another structure of this formula, one from OQMD in space group Pmma too but with its atoms arranged differently. That structure has a formation energy of −0.541 eV per atom and 22.8 Å³ per atom, and is listed with 12 atoms in its primitive cell. On its own mesh of k-points, that structure's gap is zero in r²SCAN.", "No moments survive from a start with parallel spins."]}, "run_times": {"relaxation_and_ground_state": ["The learned potential PET-MAD, first guess at the structure, which DFT may not use (12 atoms): 9 s on 4 vCPUs (AMD EPYC).", "r²SCAN single point, 3 runs (12 atoms): from 6 s (112 k-points, light settings) to 10 s (112 k-points, spin-polarised, light settings) on 4 vCPUs (AMD EPYC), summing to 26 s.", "r²SCAN single point (12 atoms, 320 k-points): 17 s on 16 vCPUs (Intel Xeon).", "r²SCAN relaxation (12 atoms, 144 k-points, 6 steps): 20 s on 16 vCPUs (Intel Xeon).", "r²SCAN single point with band energies (12 atoms, 168 k-points, bands at 170 k-points): 20 s on 16 vCPUs (Intel Xeon).", "r²SCAN single point with density of states (12 atoms, 72 k-points, 576-point k-mesh for the density of states): 16 s on 16 vCPUs (Intel Xeon).", "r²SCAN+SOC single point with density of states (12 atoms, 72 k-points, 576-point k-mesh for the density of states): 71 s on 16 vCPUs (Intel Xeon).", "Together these used 41 vCPU-minutes."]}}